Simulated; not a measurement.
{"material": "amorphous La₀.₉B₀.₁O₁.₅ on 4H-SiC", "family": "amorphous insulators on GaN and silicon carbide", "design": {"channel": "4H-SiC", "host": "La", "guest": "B", "share": 0.1, "nitrogen": 0}, "what": "one periodic stack of amorphous La₀.₉B₀.₁O₁.₅ and 4H-SiC(0001), with two interfaces", "formula": "La31B3C120H24O63Si120", "method": "Quenched from the melt with the learned potential PET-MAD, and partly relaxed in r²SCAN with the channel's inner planes held. The barriers use this stack's line-up, HSE06 edges for the channel, and dielectric-dependent PBE0 edges for the vibrating glass. The channel is two mirrored halves, whose backs are capped with hydrogen and face each other across a gap.", "check_against_measurements": {"summary": "Barriers for holes were compared with 18 photoemission values from three groups, mostly of simple oxides on GaN. A change of insulator within one group's values was 0.63 eV off, against 1.03 eV for predicting no change, but among the metal oxides alone it was hardly better than predicting no change. Barriers for electrons failed the same check (1.6 eV off, no better than no change), and oxynitrides, the interface's own dipole and the other properties are unchecked.", "properties": {"barrier for holes": {"bar": "missed, with an error in a change of 0.63 eV, where 0.5 was allowed and predicting no change gives 1.03", "least_change_taken_as_resolved": "0.65 eV"}}, "failed": {"barrier for electrons": "an error in a change of 1.63 eV, against a bar of 0.50 and 1.60 for predicting no change"}}, "known_limit": "Against 12 measured cases on GaN and SiC, ten of this method's conduction edges were within about 0.8 eV, as often high as low. MgO's was about 3 eV too low, and that of an oxide of Al and Ti 1.5 eV too high. So a change in the barrier for electrons between insulators was no better than predicting none.", "caveats": ["By our own rule, a cell is partly crystallised if its cations' strongest Bragg peak is over half a perfect crystal's. Glassy ones have 0.15 to 0.4 of it, and some lie between.", "The hybrid's gaps of these glasses can miss those of real films by about 2 eV either way. Silica's is 9.9 eV against a measured 8.9 (Afanas'ev and Stesmans, 2000), and MgO's barriers on GaN are 2.3 eV for holes and 0.1 for electrons, against a measured 1.2 and 2.8 (Supardan and colleagues, 2019)."], "quench_ps": 13.8, "partly_crystallised": false, "strongest_bragg_peak_of_the_cations": 0.466, "barriers_ev": {"electrons": -0.489, "holes": 2.493}, "r2scan_gap_at_one_k_point_ev": 1.581, "largest_force_left_ev_angstrom": 0.052, "structure_from_learned_potential": {"lattice_angstrom": [[9.228, 5.328, 0.0], [-9.228, 5.328, 0.0], [0.0, 0.0, 46.031]], "sites_fractional": [["Si", 1.0, 0.503, 0.5975], ["Si", 0.1709, 0.8349, 0.5946], ["Si", 0.9997, 0.9945, 0.5956], ["Si", 0.167, 0.332, 0.5965], ["Si", 0.3339, 0.6705, 0.596], ["Si", 0.3295, 0.1622, 0.5945], ["Si", 0.4999, 0.5072, 0.5969], ["Si", 0.6677, 0.8389, 0.5945], ["Si", 0.5083, 0.0069, 0.5942], ["Si", 0.6642, 0.3362, 0.5965], ["Si", 0.8259, 0.6655, 0.5956], ["Si", 0.8393, 0.1692, 0.5955], ["C", 0.1662, 0.6665, 0.582], ["C", 0.3368, 0.0007, 0.581], ["C", 0.1643, 0.1647, 0.5818], ["C", 0.3324, 0.5017, 0.5828], ["C", 0.5001, 0.8358, 0.5813], ["C", 0.4974, 0.3359, 0.5829], ["C", 0.6642, 0.6693, 0.5814], ["C", 0.8366, 0.002, 0.5815], ["C", 0.673, 0.1736, 0.5818], ["C", 0.8322, 0.5009, 0.5829], ["C", 0.9995, 0.8294, 0.5819], ["C", 0.0032, 0.3377, 0.5826], ["Si", 0.1662, 0.6661, 0.5409], ["Si", 0.3339, 0.9999, 0.5403], ["Si", 0.1659, 0.1664, 0.5408], ["Si", 0.3331, 0.5002, 0.5413], ["Si", 0.4996, 0.8334, 0.5405], ["Si", 0.4996, 0.3342, 0.5412], ["Si", 0.6659, 0.6668, 0.5406], ["Si", 0.8341, 0.0005, 0.5406], ["Si", 0.6681, 0.1683, 0.5407], ["Si", 0.8333, 0.4999, 0.5413], ["Si", 0.9997, 0.8323, 0.5408], ["Si", 0.0007, 0.3345, 0.5412], ["C", 0.1667, 0.5, 0.5271], ["C", 0.3333, 0.8333, 0.5271], ["C", 0.1667, 1.0, 0.5271], ["C", 0.3333, 0.3333, 0.5271], ["C", 0.5, 0.6667, 0.5271], ["C", 0.5, 0.1667, 0.5271], ["C", 0.6667, 0.5, 0.5271], ["C", 0.8333, 0.8333, 0.5271], ["C", 0.6667, 1.0, 0.5271], ["C", 0.8333, 0.3333, 0.5271], ["C", 0.0, 0.6667, 0.5271], ["C", 0.0, 0.1667, 0.5271], ["Si", 0.1667, 0.5, 0.4859], ["Si", 0.3333, 0.8333, 0.4859], ["Si", 0.1667, 1.0, 0.4859], ["Si", 0.3333, 0.3333, 0.4859], ["Si", 0.5, 0.6667, 0.4859], ["Si", 0.5, 0.1667, 0.4859], ["Si", 0.6667, 0.5, 0.4859], ["Si", 0.8333, 0.8333, 0.4859], ["Si", 0.6667, 1.0, 0.4859], ["Si", 0.8333, 0.3333, 0.4859], ["Si", 0.0, 0.6667, 0.4859], ["Si", 0.0, 0.1667, 0.4859], ["C", 0.1667, 0.6667, 0.4722], ["C", 0.3333, 0.0, 0.4722], ["C", 0.1667, 0.1667, 0.4722], ["C", 0.3333, 0.5, 0.4722], ["C", 0.5, 0.8333, 0.4722], ["C", 0.5, 0.3333, 0.4722], ["C", 0.6667, 0.6667, 0.4722], ["C", 0.8333, 0.0, 0.4722], ["C", 0.6667, 0.1667, 0.4722], ["C", 0.8333, 0.5, 0.4722], ["C", 0.0, 0.8333, 0.4722], ["C", 0.0, 0.3333, 0.4722], ["Si", 0.1667, 0.6667, 0.4312], ["Si", 0.3333, 0.0, 0.4312], ["Si", 0.1667, 0.1667, 0.4312], ["Si", 0.3333, 0.5, 0.4312], ["Si", 0.5, 0.8333, 0.4312], ["Si", 0.5, 0.3333, 0.4312], ["Si", 0.6667, 0.6667, 0.4312], ["Si", 0.8333, 0.0, 0.4312], ["Si", 0.6667, 0.1667, 0.4312], ["Si", 0.8333, 0.5, 0.4312], ["Si", 0.0, 0.8333, 0.4312], ["Si", 0.0, 0.3333, 0.4312], ["C", 1.0, 0.5, 0.4177], ["C", 0.1667, 0.8333, 0.4177], ["C", 0.0, 0.0, 0.4177], ["C", 0.1667, 0.3333, 0.4177], ["C", 0.3333, 0.6667, 0.4177], ["C", 0.3333, 0.1667, 0.4177], ["C", 0.5, 0.5, 0.4177], ["C", 0.6667, 0.8333, 0.4177], ["C", 0.5, 1.0, 0.4177], ["C", 0.6667, 0.3333, 0.4177], ["C", 0.8333, 0.6667, 0.4177], ["C", 0.8333, 0.1667, 0.4177], ["Si", 1.0, 0.5, 0.3765], ["Si", 0.1667, 0.8333, 0.3765], ["Si", 0.0, 0.0, 0.3765], ["Si", 0.1667, 0.3333, 0.3765], ["Si", 0.3333, 0.6667, 0.3765], ["Si", 0.3333, 0.1667, 0.3765], ["Si", 0.5, 0.5, 0.3765], ["Si", 0.6667, 0.8333, 0.3765], ["Si", 0.5, 1.0, 0.3765], ["Si", 0.6667, 0.3333, 0.3765], ["Si", 0.8333, 0.6667, 0.3765], ["Si", 0.8333, 0.1667, 0.3765], ["C", 0.1667, 0.6667, 0.3628], ["C", 0.3333, 0.0, 0.3628], ["C", 0.1667, 0.1667, 0.3628], ["C", 0.3333, 0.5, 0.3628], ["C", 0.5, 0.8333, 0.3628], ["C", 0.5, 0.3333, 0.3628], ["C", 0.6667, 0.6667, 0.3628], ["C", 0.8333, 0.0, 0.3628], ["C", 0.6667, 0.1667, 0.3628], ["C", 0.8333, 0.5, 0.3628], ["C", 0.0, 0.8333, 0.3628], ["C", 0.0, 0.3333, 0.3628], ["H", 0.1667, 0.6667, 0.3396], ["H", 0.3333, 0.0, 0.3396], ["H", 0.1667, 0.1667, 0.3396], ["H", 0.3333, 0.5, 0.3396], ["H", 0.5, 0.8333, 0.3396], ["H", 0.5, 0.3333, 0.3396], ["H", 0.6667, 0.6667, 0.3396], ["H", 0.8333, 0.0, 0.3396], ["H", 0.6667, 0.1667, 0.3396], ["H", 0.8333, 0.5, 0.3396], ["H", 0.0, 0.8333, 0.3396], ["H", 0.0, 0.3333, 0.3396], ["Si", 0.9947, 0.498, 0.003], ["Si", 0.1676, 0.8329, 0.9991], ["Si", 0.0041, 0.001, 0.9973], ["Si", 0.1673, 0.3364, 0.9979], ["Si", 0.3364, 0.6675, 0.9992], ["Si", 0.3383, 0.1735, 0.9995], ["Si", 0.5043, 0.5043, 0.001], ["Si", 0.6759, 0.8345, 0.9994], ["Si", 0.5011, 0.0022, 0.9978], ["Si", 0.6701, 0.34, 0.0027], ["Si", 0.8353, 0.6647, 0.0033], ["Si", 0.8305, 0.1676, 0.9989], ["C", 0.1677, 0.6662, 0.0131], ["C", 0.3343, 0.0014, 0.0123], ["C", 0.1679, 0.169, 0.0121], ["C", 0.3337, 0.5009, 0.0133], ["C", 0.5046, 0.8358, 0.0119], ["C", 0.5023, 0.3365, 0.0145], ["C", 0.6707, 0.6691, 0.0148], ["C", 0.8386, 0.0039, 0.0125], ["C", 0.6652, 0.168, 0.0132], ["C", 0.834, 0.5008, 0.0172], ["C", 0.0026, 0.8355, 0.0131], ["C", 0.9995, 0.3325, 0.0131], ["Si", 0.1673, 0.6669, 0.0546], ["Si", 0.3337, 0.0003, 0.054], ["Si", 0.1665, 0.167, 0.0538], ["Si", 0.3329, 0.4999, 0.0544], ["Si", 0.501, 0.834, 0.0539], ["Si", 0.5, 0.3336, 0.0551], ["Si", 0.6671, 0.6673, 0.0553], ["Si", 0.8347, 0.0009, 0.054], ["Si", 0.666, 0.1662, 0.0545], ["Si", 0.8332, 0.4999, 0.0566], ["Si", 0.0009, 0.8347, 0.0545], ["Si", 0.0001, 0.3325, 0.0545], ["C", 0.1667, 0.5, 0.0683], ["C", 0.3333, 0.8333, 0.0683], ["C", 0.1667, 1.0, 0.0683], ["C", 0.3333, 0.3333, 0.0683], ["C", 0.5, 0.6667, 0.0683], ["C", 0.5, 0.1667, 0.0683], ["C", 0.6667, 0.5, 0.0683], ["C", 0.8333, 0.8333, 0.0683], ["C", 0.6667, 1.0, 0.0683], ["C", 0.8333, 0.3333, 0.0683], ["C", 0.0, 0.6667, 0.0683], ["C", 0.0, 0.1667, 0.0683], ["Si", 0.1667, 0.5, 0.1094], ["Si", 0.3333, 0.8333, 0.1094], ["Si", 0.1667, 1.0, 0.1094], ["Si", 0.3333, 0.3333, 0.1094], ["Si", 0.5, 0.6667, 0.1094], ["Si", 0.5, 0.1667, 0.1094], ["Si", 0.6667, 0.5, 0.1094], ["Si", 0.8333, 0.8333, 0.1094], ["Si", 0.6667, 1.0, 0.1094], ["Si", 0.8333, 0.3333, 0.1094], ["Si", 0.0, 0.6667, 0.1094], ["Si", 0.0, 0.1667, 0.1094], ["C", 0.1667, 0.6667, 0.1231], ["C", 0.3333, 0.0, 0.1231], ["C", 0.1667, 0.1667, 0.1231], ["C", 0.3333, 0.5, 0.1231], ["C", 0.5, 0.8333, 0.1231], ["C", 0.5, 0.3333, 0.1231], ["C", 0.6667, 0.6667, 0.1231], ["C", 0.8333, 0.0, 0.1231], ["C", 0.6667, 0.1667, 0.1231], ["C", 0.8333, 0.5, 0.1231], ["C", 0.0, 0.8333, 0.1231], ["C", 0.0, 0.3333, 0.1231], ["Si", 0.1667, 0.6667, 0.1641], ["Si", 0.3333, 0.0, 0.1641], ["Si", 0.1667, 0.1667, 0.1641], ["Si", 0.3333, 0.5, 0.1641], ["Si", 0.5, 0.8333, 0.1641], ["Si", 0.5, 0.3333, 0.1641], ["Si", 0.6667, 0.6667, 0.1641], ["Si", 0.8333, 0.0, 0.1641], ["Si", 0.6667, 0.1667, 0.1641], ["Si", 0.8333, 0.5, 0.1641], ["Si", 0.0, 0.8333, 0.1641], ["Si", 0.0, 0.3333, 0.1641], ["C", 1.0, 0.5, 0.1777], ["C", 0.1667, 0.8333, 0.1777], ["C", 0.0, 0.0, 0.1777], ["C", 0.1667, 0.3333, 0.1777], ["C", 0.3333, 0.6667, 0.1777], ["C", 0.3333, 0.1667, 0.1777], ["C", 0.5, 0.5, 0.1777], ["C", 0.6667, 0.8333, 0.1777], ["C", 0.5, 1.0, 0.1777], ["C", 0.6667, 0.3333, 0.1777], ["C", 0.8333, 0.6667, 0.1777], ["C", 0.8333, 0.1667, 0.1777], ["Si", 1.0, 0.5, 0.2188], ["Si", 0.1667, 0.8333, 0.2188], ["Si", 0.0, 0.0, 0.2188], ["Si", 0.1667, 0.3333, 0.2188], ["Si", 0.3333, 0.6667, 0.2188], ["Si", 0.3333, 0.1667, 0.2188], ["Si", 0.5, 0.5, 0.2188], ["Si", 0.6667, 0.8333, 0.2188], ["Si", 0.5, 1.0, 0.2188], ["Si", 0.6667, 0.3333, 0.2188], ["Si", 0.8333, 0.6667, 0.2188], ["Si", 0.8333, 0.1667, 0.2188], ["C", 0.1667, 0.6667, 0.2325], ["C", 0.3333, 0.0, 0.2325], ["C", 0.1667, 0.1667, 0.2325], ["C", 0.3333, 0.5, 0.2325], ["C", 0.5, 0.8333, 0.2325], ["C", 0.5, 0.3333, 0.2325], ["C", 0.6667, 0.6667, 0.2325], ["C", 0.8333, 0.0, 0.2325], ["C", 0.6667, 0.1667, 0.2325], ["C", 0.8333, 0.5, 0.2325], ["C", 0.0, 0.8333, 0.2325], ["C", 0.0, 0.3333, 0.2325], ["H", 0.1667, 0.6667, 0.2557], ["H", 0.3333, 0.0, 0.2557], ["H", 0.1667, 0.1667, 0.2557], ["H", 0.3333, 0.5, 0.2557], ["H", 0.5, 0.8333, 0.2557], ["H", 0.5, 0.3333, 0.2557], ["H", 0.6667, 0.6667, 0.2557], ["H", 0.8333, 0.0, 0.2557], ["H", 0.6667, 0.1667, 0.2557], ["H", 0.8333, 0.5, 0.2557], ["H", 0.0, 0.8333, 0.2557], ["H", 0.0, 0.3333, 0.2557], ["O", 0.3375, 0.2882, 0.7328], ["O", 0.8987, 0.8394, 0.6922], ["La", 0.3148, 0.9872, 0.7978], ["La", 0.8123, 0.1131, 0.7319], ["O", 0.3648, 0.622, 0.7696], ["O", 0.7802, 0.9165, 0.8309], ["La", 0.8239, 0.7511, 0.9251], ["O", 0.0771, 0.1408, 0.7252], ["O", 0.6692, 0.8519, 0.6296], ["O", 0.0107, 0.9941, 0.9612], ["O", 0.6049, 0.6172, 0.8102], ["O", 0.8109, 0.6573, 0.8648], ["O", 0.6517, 0.3367, 0.6324], ["O", 0.6974, 0.3745, 0.9671], ["La", 0.9662, 0.1579, 0.928], ["La", 0.5387, 0.8266, 0.9306], ["La", 0.38, 0.4086, 0.9287], ["O", 0.5882, 0.0372, 0.817], ["O", 0.5192, 0.9814, 0.8943], ["O", 0.4746, 0.1277, 0.6845], ["O", 0.1375, 0.7936, 0.9011], ["La", 0.3381, 0.7554, 0.7336], ["La", 0.4306, 0.2739, 0.8586], ["O", 0.12, 0.664, 0.6991], ["La", 0.9888, 0.1104, 0.6661], ["O", 0.8171, 0.1687, 0.9636], ["La", 0.5932, 0.8499, 0.7921], ["O", 0.0026, 0.5119, 0.6337], ["O", 0.3334, 0.6799, 0.6317], ["La", 0.4254, 0.4361, 0.7782], ["B", 0.2138, 0.2466, 0.7164], ["O", 0.5038, 0.0061, 0.9618], ["O", 0.9587, 0.4929, 0.9676], ["B", 0.8308, 0.5033, 0.9562], ["O", 0.9263, 0.5312, 0.82], ["B", 0.2849, 0.5468, 0.8759], ["O", 0.8876, 0.6494, 0.7586], ["O", 0.9978, 0.9742, 0.6309], ["La", 0.1375, 0.6308, 0.9335], ["O", 0.1668, 0.5389, 0.8616], ["La", 0.7357, 0.0812, 0.8616], ["O", 0.3523, 0.1915, 0.9643], ["La", 0.0091, 0.8873, 0.74], ["La", 0.9346, 0.4825, 0.7319], ["O", 0.2539, 0.928, 0.7454], ["O", 0.3634, 0.4819, 0.8684], ["La", 0.7287, 0.2231, 0.6647], ["O", 0.4229, 0.7164, 0.6909], ["O", 0.3353, 0.6698, 0.9633], ["La", 0.1766, 0.497, 0.6662], ["O", 0.8534, 0.1709, 0.6311], ["O", 0.8376, 0.6364, 0.9679], ["La", 0.9878, 0.7311, 0.6603], ["La", 0.1373, 0.505, 0.8086], ["O", 0.9482, 0.3391, 0.7693], ["O", 0.2236, 0.3314, 0.8046], ["O", 0.1741, 0.1827, 0.9084], ["O", 0.5148, 0.5144, 0.9665], ["O", 0.8455, 0.2621, 0.8989], ["O", 0.7159, 0.2819, 0.7269], ["La", 0.8836, 0.4793, 0.8705], ["O", 0.8038, 0.6606, 0.6311], ["O", 0.1645, 0.824, 0.9635], ["La", 0.7312, 0.2856, 0.8024], ["O", 0.8266, 0.9571, 0.7667], ["O", 0.163, 0.3416, 0.9622], ["O", 0.1674, 0.3239, 0.6323], ["O", 0.5944, 0.6365, 0.9109], ["O", 0.9557, 0.3252, 0.6931], ["O", 0.6974, 0.8302, 0.9643], ["O", 0.5298, 0.0232, 0.6295], ["O", 0.7397, 0.0082, 0.6868], ["La", 0.2346, 0.0259, 0.9286], ["O", 0.491, 0.2449, 0.7868], ["La", 0.6482, 0.7529, 0.6696], ["O", 0.4641, 0.2508, 0.9059], ["La", 0.6414, 0.2113, 0.9277], ["O", 0.0668, 0.9353, 0.7942], ["O", 0.5012, 0.5194, 0.633], ["O", 0.3323, 0.6441, 0.8996], ["La", 0.8666, 0.7082, 0.8082], ["La", 0.3766, 0.888, 0.662], ["O", 0.3166, 0.143, 0.6298], ["La", 0.4315, 0.3128, 0.6594], ["O", 0.2297, 0.3047, 0.6888], ["La", 0.9924, 0.1139, 0.8035], ["O", 0.8406, 0.5137, 0.9252], ["O", 0.664, 0.3079, 0.8517], ["O", 0.5497, 0.9687, 0.7503], ["O", 0.2882, 0.7704, 0.8155], ["La", 0.308, 0.8393, 0.8654], ["O", 0.3041, 0.0416, 0.8474], ["La", 0.4717, 0.1531, 0.7338], ["La", 0.6303, 0.6993, 0.8616], ["O", 0.9116, 0.2535, 0.8301], ["O", 0.1838, 0.8396, 0.6306], ["O", 0.7774, 0.9332, 0.9013]]}, "structure_after_r2scan": {"lattice_angstrom": [[9.228, 5.328, 0.0], [-9.228, 5.328, 0.0], [0.0, 0.0, 46.031]], "sites_fractional": [["Si", 0.9993, 0.5017, 0.597], ["Si", 0.1702, 0.8344, 0.5944], ["Si", 0.9978, 0.9935, 0.5951], ["Si", 0.1651, 0.3307, 0.5959], ["Si", 0.3324, 0.6685, 0.5953], ["Si", 0.3279, 0.162, 0.5943], ["Si", 0.4986, 0.5049, 0.5967], ["Si", 0.6656, 0.8371, 0.5942], ["Si", 0.5064, 0.0055, 0.5938], ["Si", 0.6642, 0.3347, 0.5965], ["Si", 0.825, 0.6645, 0.5953], ["Si", 0.8378, 0.1675, 0.5951], ["C", 0.1653, 0.666, 0.5817], ["C", 0.3357, 0.0007, 0.581], ["C", 0.1629, 0.1638, 0.5815], ["C", 0.3316, 0.5001, 0.5825], ["C", 0.4986, 0.8347, 0.5811], ["C", 0.4972, 0.3345, 0.5829], ["C", 0.6632, 0.6682, 0.5814], ["C", 0.8346, 0.0003, 0.5813], ["C", 0.6716, 0.172, 0.5817], ["C", 0.8313, 0.5, 0.5828], ["C", 0.9988, 0.8287, 0.5819], ["C", 0.0015, 0.3363, 0.5823], ["Si", 0.166, 0.666, 0.5408], ["Si", 0.3337, 0.9999, 0.5403], ["Si", 0.1656, 0.1662, 0.5407], ["Si", 0.333, 0.4999, 0.5411], ["Si", 0.4994, 0.8332, 0.5404], ["Si", 0.4996, 0.3339, 0.5412], ["Si", 0.6657, 0.6666, 0.5406], ["Si", 0.8338, 0.0002, 0.5405], ["Si", 0.668, 0.1681, 0.5407], ["Si", 0.8331, 0.4997, 0.5412], ["Si", 0.9996, 0.832, 0.5407], ["Si", 0.0004, 0.3343, 0.5411], ["C", 0.1667, 0.5, 0.5271], ["C", 0.3333, 0.8333, 0.5271], ["C", 0.1667, 1.0, 0.5271], ["C", 0.3333, 0.3333, 0.5271], ["C", 0.5, 0.6667, 0.5271], ["C", 0.5, 0.1667, 0.5271], ["C", 0.6667, 0.5, 0.5271], ["C", 0.8333, 0.8333, 0.5271], ["C", 0.6667, 1.0, 0.5271], ["C", 0.8333, 0.3333, 0.5271], ["C", 0.0, 0.6667, 0.5271], ["C", 0.0, 0.1667, 0.5271], ["Si", 0.1667, 0.5, 0.4859], ["Si", 0.3333, 0.8333, 0.4859], ["Si", 0.1667, 1.0, 0.4859], ["Si", 0.3333, 0.3333, 0.4859], ["Si", 0.5, 0.6667, 0.4859], ["Si", 0.5, 0.1667, 0.4859], ["Si", 0.6667, 0.5, 0.4859], ["Si", 0.8333, 0.8333, 0.4859], ["Si", 0.6667, 1.0, 0.4859], ["Si", 0.8333, 0.3333, 0.4859], ["Si", 0.0, 0.6667, 0.4859], ["Si", 0.0, 0.1667, 0.4859], ["C", 0.1667, 0.6667, 0.4722], ["C", 0.3333, 0.0, 0.4722], ["C", 0.1667, 0.1667, 0.4722], ["C", 0.3333, 0.5, 0.4722], ["C", 0.5, 0.8333, 0.4722], ["C", 0.5, 0.3333, 0.4722], ["C", 0.6667, 0.6667, 0.4722], ["C", 0.8333, 0.0, 0.4722], ["C", 0.6667, 0.1667, 0.4722], ["C", 0.8333, 0.5, 0.4722], ["C", 0.0, 0.8333, 0.4722], ["C", 0.0, 0.3333, 0.4722], ["Si", 0.1667, 0.6667, 0.4312], ["Si", 0.3333, 0.0, 0.4312], ["Si", 0.1667, 0.1667, 0.4312], ["Si", 0.3333, 0.5, 0.4312], ["Si", 0.5, 0.8333, 0.4312], ["Si", 0.5, 0.3333, 0.4312], ["Si", 0.6667, 0.6667, 0.4312], ["Si", 0.8333, 0.0, 0.4312], ["Si", 0.6667, 0.1667, 0.4312], ["Si", 0.8333, 0.5, 0.4312], ["Si", 0.0, 0.8333, 0.4312], ["Si", 0.0, 0.3333, 0.4312], ["C", 1.0, 0.5, 0.4177], ["C", 0.1667, 0.8333, 0.4177], ["C", 0.0, 0.0, 0.4177], ["C", 0.1667, 0.3333, 0.4177], ["C", 0.3333, 0.6667, 0.4177], ["C", 0.3333, 0.1667, 0.4177], ["C", 0.5, 0.5, 0.4177], ["C", 0.6667, 0.8333, 0.4177], ["C", 0.5, 1.0, 0.4177], ["C", 0.6667, 0.3333, 0.4177], ["C", 0.8333, 0.6667, 0.4177], ["C", 0.8333, 0.1667, 0.4177], ["Si", 1.0, 0.5, 0.3765], ["Si", 0.1667, 0.8333, 0.3765], ["Si", 0.0, 0.0, 0.3765], ["Si", 0.1667, 0.3333, 0.3765], ["Si", 0.3333, 0.6667, 0.3765], ["Si", 0.3333, 0.1667, 0.3765], ["Si", 0.5, 0.5, 0.3765], ["Si", 0.6667, 0.8333, 0.3765], ["Si", 0.5, 1.0, 0.3765], ["Si", 0.6667, 0.3333, 0.3765], ["Si", 0.8333, 0.6667, 0.3765], ["Si", 0.8333, 0.1667, 0.3765], ["C", 0.1667, 0.6667, 0.3628], ["C", 0.3333, 0.0, 0.3628], ["C", 0.1667, 0.1667, 0.3628], ["C", 0.3333, 0.5, 0.3628], ["C", 0.5, 0.8333, 0.3628], ["C", 0.5, 0.3333, 0.3628], ["C", 0.6667, 0.6667, 0.3628], ["C", 0.8333, 0.0, 0.3628], ["C", 0.6667, 0.1667, 0.3628], ["C", 0.8333, 0.5, 0.3628], ["C", 0.0, 0.8333, 0.3628], ["C", 0.0, 0.3333, 0.3628], ["H", 0.1667, 0.6667, 0.3396], ["H", 0.3333, 0.0, 0.3396], ["H", 0.1667, 0.1667, 0.3396], ["H", 0.3333, 0.5, 0.3396], ["H", 0.5, 0.8333, 0.3396], ["H", 0.5, 0.3333, 0.3396], ["H", 0.6667, 0.6667, 0.3396], ["H", 0.8333, 0.0, 0.3396], ["H", 0.6667, 0.1667, 0.3396], ["H", 0.8333, 0.5, 0.3396], ["H", 0.0, 0.8333, 0.3396], ["H", 0.0, 0.3333, 0.3396], ["Si", 0.9925, 0.4949, 0.0033], ["Si", 0.1658, 0.8302, 0.9994], ["Si", 0.0024, 0.9979, 0.9975], ["Si", 0.1655, 0.334, 0.9979], ["Si", 0.3348, 0.6648, 0.9996], ["Si", 0.3367, 0.1707, 0.9995], ["Si", 0.5021, 0.5018, 0.001], ["Si", 0.6746, 0.8319, 0.9994], ["Si", 0.4992, 0.9984, 0.998], ["Si", 0.6676, 0.3369, 0.0028], ["Si", 0.8332, 0.6619, 0.0031], ["Si", 0.8292, 0.1651, 0.999], ["C", 0.1659, 0.6638, 0.0132], ["C", 0.3331, 0.9991, 0.0123], ["C", 0.1667, 0.1668, 0.012], ["C", 0.3321, 0.4985, 0.0133], ["C", 0.5035, 0.8332, 0.012], ["C", 0.5004, 0.3342, 0.0145], ["C", 0.669, 0.6666, 0.0147], ["C", 0.8371, 0.0015, 0.0125], ["C", 0.6638, 0.1656, 0.0132], ["C", 0.832, 0.4985, 0.0172], ["C", 0.0005, 0.8325, 0.0131], ["C", 0.9984, 0.3304, 0.0132], ["Si", 0.1668, 0.6663, 0.0546], ["Si", 0.3334, 0.9999, 0.054], ["Si", 0.1662, 0.1666, 0.0538], ["Si", 0.3325, 0.4993, 0.0544], ["Si", 0.5009, 0.8335, 0.0539], ["Si", 0.4996, 0.3332, 0.0551], ["Si", 0.6669, 0.6669, 0.0552], ["Si", 0.8345, 0.0005, 0.054], ["Si", 0.6657, 0.1658, 0.0545], ["Si", 0.8328, 0.4996, 0.0566], ["Si", 0.0004, 0.834, 0.0545], ["Si", 0.9999, 0.3321, 0.0545], ["C", 0.1667, 0.5, 0.0683], ["C", 0.3333, 0.8333, 0.0683], ["C", 0.1667, 1.0, 0.0683], ["C", 0.3333, 0.3333, 0.0683], ["C", 0.5, 0.6667, 0.0683], ["C", 0.5, 0.1667, 0.0683], ["C", 0.6667, 0.5, 0.0683], ["C", 0.8333, 0.8333, 0.0683], ["C", 0.6667, 1.0, 0.0683], ["C", 0.8333, 0.3333, 0.0683], ["C", 0.0, 0.6667, 0.0683], ["C", 0.0, 0.1667, 0.0683], ["Si", 0.1667, 0.5, 0.1094], ["Si", 0.3333, 0.8333, 0.1094], ["Si", 0.1667, 1.0, 0.1094], ["Si", 0.3333, 0.3333, 0.1094], ["Si", 0.5, 0.6667, 0.1094], ["Si", 0.5, 0.1667, 0.1094], ["Si", 0.6667, 0.5, 0.1094], ["Si", 0.8333, 0.8333, 0.1094], ["Si", 0.6667, 1.0, 0.1094], ["Si", 0.8333, 0.3333, 0.1094], ["Si", 0.0, 0.6667, 0.1094], ["Si", 0.0, 0.1667, 0.1094], ["C", 0.1667, 0.6667, 0.1231], ["C", 0.3333, 0.0, 0.1231], ["C", 0.1667, 0.1667, 0.1231], ["C", 0.3333, 0.5, 0.1231], ["C", 0.5, 0.8333, 0.1231], ["C", 0.5, 0.3333, 0.1231], ["C", 0.6667, 0.6667, 0.1231], ["C", 0.8333, 0.0, 0.1231], ["C", 0.6667, 0.1667, 0.1231], ["C", 0.8333, 0.5, 0.1231], ["C", 0.0, 0.8333, 0.1231], ["C", 0.0, 0.3333, 0.1231], ["Si", 0.1667, 0.6667, 0.1641], ["Si", 0.3333, 0.0, 0.1641], ["Si", 0.1667, 0.1667, 0.1641], ["Si", 0.3333, 0.5, 0.1641], ["Si", 0.5, 0.8333, 0.1641], ["Si", 0.5, 0.3333, 0.1641], ["Si", 0.6667, 0.6667, 0.1641], ["Si", 0.8333, 0.0, 0.1641], ["Si", 0.6667, 0.1667, 0.1641], ["Si", 0.8333, 0.5, 0.1641], ["Si", 0.0, 0.8333, 0.1641], ["Si", 0.0, 0.3333, 0.1641], ["C", 1.0, 0.5, 0.1777], ["C", 0.1667, 0.8333, 0.1777], ["C", 0.0, 0.0, 0.1777], ["C", 0.1667, 0.3333, 0.1777], ["C", 0.3333, 0.6667, 0.1777], ["C", 0.3333, 0.1667, 0.1777], ["C", 0.5, 0.5, 0.1777], ["C", 0.6667, 0.8333, 0.1777], ["C", 0.5, 1.0, 0.1777], ["C", 0.6667, 0.3333, 0.1777], ["C", 0.8333, 0.6667, 0.1777], ["C", 0.8333, 0.1667, 0.1777], ["Si", 1.0, 0.5, 0.2188], ["Si", 0.1667, 0.8333, 0.2188], ["Si", 0.0, 0.0, 0.2188], ["Si", 0.1667, 0.3333, 0.2188], ["Si", 0.3333, 0.6667, 0.2188], ["Si", 0.3333, 0.1667, 0.2188], ["Si", 0.5, 0.5, 0.2188], ["Si", 0.6667, 0.8333, 0.2188], ["Si", 0.5, 1.0, 0.2188], ["Si", 0.6667, 0.3333, 0.2188], ["Si", 0.8333, 0.6667, 0.2188], ["Si", 0.8333, 0.1667, 0.2188], ["C", 0.1667, 0.6667, 0.2325], ["C", 0.3333, 0.0, 0.2325], ["C", 0.1667, 0.1667, 0.2325], ["C", 0.3333, 0.5, 0.2325], ["C", 0.5, 0.8333, 0.2325], ["C", 0.5, 0.3333, 0.2325], ["C", 0.6667, 0.6667, 0.2325], ["C", 0.8333, 0.0, 0.2325], ["C", 0.6667, 0.1667, 0.2325], ["C", 0.8333, 0.5, 0.2325], ["C", 0.0, 0.8333, 0.2325], ["C", 0.0, 0.3333, 0.2325], ["H", 0.1667, 0.6667, 0.2557], ["H", 0.3333, 0.0, 0.2557], ["H", 0.1667, 0.1667, 0.2557], ["H", 0.3333, 0.5, 0.2557], ["H", 0.5, 0.8333, 0.2557], ["H", 0.5, 0.3333, 0.2557], ["H", 0.6667, 0.6667, 0.2557], ["H", 0.8333, 0.0, 0.2557], ["H", 0.6667, 0.1667, 0.2557], ["H", 0.8333, 0.5, 0.2557], ["H", 0.0, 0.8333, 0.2557], ["H", 0.0, 0.3333, 0.2557], ["O", 0.3329, 0.2728, 0.733], ["O", 0.8906, 0.8097, 0.6933], ["La", 0.3067, 0.9654, 0.798], ["La", 0.8142, 0.106, 0.7317], ["O", 0.3622, 0.6083, 0.7695], ["O", 0.7646, 0.8939, 0.8317], ["La", 0.8235, 0.7444, 0.9248], ["O", 0.0744, 0.1261, 0.7231], ["O", 0.663, 0.8481, 0.6293], ["O", 0.0092, 0.9895, 0.9612], ["O", 0.6, 0.5966, 0.8088], ["O", 0.8039, 0.6386, 0.8635], ["O", 0.6545, 0.3336, 0.6325], ["O", 0.6924, 0.3691, 0.9669], ["La", 0.9633, 0.1487, 0.9287], ["La", 0.5325, 0.8107, 0.9311], ["La", 0.3752, 0.3983, 0.9295], ["O", 0.5715, 0.0103, 0.8173], ["O", 0.505, 0.9566, 0.8943], ["O", 0.467, 0.1141, 0.6844], ["O", 0.1255, 0.7795, 0.902], ["La", 0.3364, 0.7422, 0.7328], ["La", 0.4181, 0.2525, 0.8595], ["O", 0.1203, 0.6524, 0.6983], ["La", 0.9936, 0.113, 0.6647], ["O", 0.8156, 0.1648, 0.9636], ["La", 0.591, 0.8328, 0.7915], ["O", 0.0031, 0.5108, 0.6331], ["O", 0.3306, 0.6754, 0.631], ["La", 0.4126, 0.4142, 0.7788], ["B", 0.2126, 0.2352, 0.7158], ["O", 0.5007, 0.9985, 0.9619], ["O", 0.9529, 0.4853, 0.9679], ["B", 0.826, 0.4962, 0.9562], ["O", 0.9142, 0.5057, 0.82], ["B", 0.2713, 0.5259, 0.8766], ["O", 0.8822, 0.636, 0.7584], ["O", 0.993, 0.9723, 0.6305], ["La", 0.133, 0.6213, 0.9353], ["O", 0.1515, 0.5185, 0.863], ["La", 0.7212, 0.0596, 0.8626], ["O", 0.3508, 0.1869, 0.9642], ["La", 0.0044, 0.8731, 0.7397], ["La", 0.9298, 0.4735, 0.731], ["O", 0.2479, 0.9114, 0.7449], ["O", 0.3527, 0.467, 0.8671], ["La", 0.725, 0.2127, 0.6646], ["O", 0.4231, 0.705, 0.6907], ["O", 0.3326, 0.6656, 0.9637], ["La", 0.1801, 0.4935, 0.6655], ["O", 0.8514, 0.1681, 0.6307], ["O", 0.8351, 0.6311, 0.9676], ["La", 0.988, 0.7165, 0.6593], ["La", 0.1235, 0.4816, 0.8092], ["O", 0.9415, 0.3323, 0.7682], ["O", 0.2095, 0.3073, 0.805], ["O", 0.1696, 0.1707, 0.9078], ["O", 0.5105, 0.5113, 0.9663], ["O", 0.8346, 0.2437, 0.899], ["O", 0.7114, 0.2742, 0.7235], ["La", 0.8734, 0.4605, 0.8715], ["O", 0.8037, 0.6595, 0.631], ["O", 0.1621, 0.8197, 0.9637], ["La", 0.7204, 0.2631, 0.803], ["O", 0.8239, 0.9492, 0.7676], ["O", 0.1596, 0.3381, 0.9619], ["O", 0.1628, 0.3219, 0.6317], ["O", 0.5932, 0.624, 0.9102], ["O", 0.9571, 0.319, 0.6922], ["O", 0.6969, 0.8268, 0.9641], ["O", 0.5273, 0.0215, 0.6292], ["O", 0.7457, 0.0031, 0.6869], ["La", 0.2304, 0.016, 0.9295], ["O", 0.4853, 0.2267, 0.786], ["La", 0.6535, 0.7454, 0.6683], ["O", 0.4608, 0.238, 0.9063], ["La", 0.6357, 0.1982, 0.9294], ["O", 0.0592, 0.9142, 0.7944], ["O", 0.4992, 0.5134, 0.6328], ["O", 0.3175, 0.6158, 0.9014], ["La", 0.8605, 0.6845, 0.8078], ["La", 0.3776, 0.879, 0.6609], ["O", 0.3131, 0.1453, 0.6297], ["La", 0.4369, 0.3088, 0.6594], ["O", 0.2338, 0.3007, 0.6889], ["La", 0.9852, 0.0873, 0.8061], ["O", 0.8368, 0.504, 0.9251], ["O", 0.6532, 0.2883, 0.8516], ["O", 0.548, 0.958, 0.7501], ["O", 0.2622, 0.745, 0.8165], ["La", 0.2918, 0.8171, 0.8661], ["O", 0.291, 0.0203, 0.8473], ["La", 0.4682, 0.1379, 0.7336], ["La", 0.621, 0.6762, 0.8611], ["O", 0.8982, 0.2269, 0.8295], ["O", 0.1841, 0.839, 0.6304], ["O", 0.7734, 0.9239, 0.9017]]}, "definitions": "The barrier for holes is the channel's valence edge less the insulator's, and that for electrons is the insulator's conduction edge less the channel's. By our own rule, the glass's valence edge passes over one filled level for every 20 anions, which in oxides usually puts it 0.2 to 0.7 eV under the highest, and with nitrogen can put it further. Its conduction edge passes over up to as many empty levels that are spread over fewer than ten atoms.", "run_times": ["r²SCAN and HSE06 on the channel's crystal (8 atoms): 8 s on 16 vCPUs (Intel Xeon).", "melt, quench and vibrations of the glass with PET-MAD, 6 runs (95 atoms): 831 to 1,087 s each on 4 vCPUs (Intel Xeon).", "r²SCAN relaxation of the glass in the DFT code, 6 runs (95 atoms): 222 to 723 s each on 16 vCPUs (AMD EPYC, Intel Xeon).", "levels of the glass in the DFT code, once with HSE06 and twice with dielectric-dependent PBE0, 6 runs (95 atoms): 248 to 465 s each on 16 vCPUs (AMD EPYC, Intel Xeon).", "melt and quench of the insulator on the channel with PET-MAD, 10 runs (265 atoms): 661 to 1,775 s each on 16 vCPUs (AMD EPYC, Intel Xeon).", "r²SCAN relaxation of the stack in the DFT code, 10 runs (361 atoms): 255 to 713 s each on 16 vCPUs (AMD EPYC, Intel Xeon)."]}